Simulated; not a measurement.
{"formula": "Li5NiMn2O8", "space_group": "C2/m", "property": "refractive index and optical absorption", "method": {"name": "r²SCAN+U by independent particles, moved to HSE06's gap, without excitons, local fields, phonons or spin–orbit coupling", "program": "dft", "known_error": "We have no test on magnets, and in our tests on 54 other crystals with direct gaps over 1.2 eV, it missed the refractive index measured below the gap by 3% on average."}, "notes": ["In a magnet one shift for all transitions is crude, and those within an ion's own shell, which colour many such crystals, are missing.", "The onsets share the error of HSE06's gap. In our tests on 44 magnetic insulators of 3d metals, HSE06 missed the measured gap, mostly an edge of absorption, by 0.7 eV on average, and was usually too wide.", "Coordinates of k are in the reciprocal axes of the conventional cell.", "The remaining notes are on the crystal's structure and ground state.", "In our tests on oxides, the gap in r²SCAN with a U missed measured ones by 0.5 eV on average, and was about as often too wide as too narrow.", "r²SCAN+U can choose the wrong magnetic order, or give one to a crystal that really has none."], "caution": "The crystal's structure or ground state is in some doubt; see the notes after the results.", "values": {"refractive_index_at_long_wavelengths": 2.25, "electronic_permittivity": 5.07, "refractive_index_at_589_nm": 2.38, "refractive_index_at_589_nm_by_polarisation": {"at 48° from c": 2.23, "at 14° from a": 2.44, "along b": 2.47}, "birefringence_at_long_wavelengths": 0.201, "birefringence_at_589_nm": 0.246, "abbe_number": 11, "onset_of_direct_absorption_at_1_per_μm_eV": 3.03, "onset_above_band_gap_eV": 0.33, "onset_of_direct_absorption_at_10_per_μm_eV": 3.21, "direct_absorption_at_589_nm_per_μm": 0, "efficiency_of_an_ideal_solar_cell_0.5_μm_thick_by_direct_absorption_percent": 3.6}, "structure": {"cell": {"a": 9.967, "b": 5.638, "c": 5.701, "beta": 124.48}, "sites": [["Li", "2a", 0, 0, 0], ["Li", "2b", 0, 0.5, 0], ["Li", "2c", 0, 0, 0.5], ["Li", "4e", 0.25, 0.25, 0], ["Ni", "2d", 0, 0.5, 0.5], ["Mn", "4f", 0.25, 0.25, 0.5], ["O", "4i", 0.2421, 0, 0.2636], ["O", "4i", 0.2501, 0, 0.7266], ["O", "8j", 0.0191, 0.2631, 0.2838]], "relaxed_in": "r²SCAN+U (U = 2.4 eV on Ni and 1.7 eV on Mn)", "starting_structure": "a calculated one from the Materials Project"}, "ground_state": {"method": "r²SCAN+U", "program": "dft", "energy_above_hull_meV_per_atom": 34, "magnetic_order": "ferromagnetic", "kind_of_order_is_decided_in_this_method": false}, "notes_on_the_results": {"notes": ["Every transition is moved up by 1.44 eV, which makes the least direct gap 3.03 eV, as in HSE06. The band gap in HSE06 is 2.70 eV, and without phonons nothing is absorbed between the two. The calculated cell is nearly 2 copies of a smaller one, whose bands it folds together, so the least direct gap here may be an indirect gap of that smaller cell.", "The transition across r²SCAN+U's least direct gap, at a point near k = (1, 0.4, −0.5) in this cell's folded zone, is weak: its Kane energy 2|p|²/m is 0.22 eV, as a mean over polarisations. The first transition at that point whose mean Kane energy is 1 eV or more lies 2.85 eV higher.", "Some polarisation reaches 1 per μm at 3.03 eV, and at 3.11 eV all of them do, a spread of 0.08 eV. The first polarisation lies at 13° from a and the last nearly perpendicular to the ab plane, 87° apart.", "Up to 10 eV, the mean ε₂, smoothed by 0.1 eV, has peaks of 2.7 at 3.4 eV, 8.0 at 5.9 eV and 5.1 at 7.2 eV.", "Sunlight (AM1.5G) offers 3.9 mA/cm² above the band gap of 2.70 eV, of which a film 500 nm thick on a mirror, with no reflection at its front, absorbs 1.7 by direct transitions. With only the radiative loss of a perfect absorber with that gap, a film's efficiency would be 3.6%.", "The remaining notes are on the crystal's structure and ground state.", "The magnetic order is undecided, since the lowest states are too close to rank with confidence.", "The gap depends on the order: in r²SCAN+U and on the same k-points, another state, with opposed spins and no net moment, has a gap that is 0.32 eV wider."]}, "run_times": {"this_property": ["HSE06 single point with band energies (16 atoms, 60 k-points, bands at 6 k-points, spin-polarised): 21 s on 16 vCPUs (AMD EPYC 9R45).", "r²SCAN+U single point with independent-particle optics (16 atoms, 320 k-points, 160-point k-mesh for the optics, 110 bands, k·p interpolation between the k-points, spin-polarised): 48 s on 16 vCPUs (Intel Xeon).", "r²SCAN+U single point with independent-particle optics (16 atoms, 320 k-points, 1 k-point for the optics, 36 empty bands, spin-polarised): 46 s on 16 vCPUs (Intel Xeon).", "Together these used 31 vCPU-minutes."]}}